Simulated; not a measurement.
{"formula": "Y2WO6", "space_group": "P2_12_12_1", "property": "surface energy and band edges", "of": {"face": "(0 1 1)", "termination": "half a plane of O, with half a plane of O at 0.88 Å and WO at 1.07 Å beneath it as cut"}, "method": {"name": "r²SCAN on a slab, with HSE06 for the band edges that are marked so", "program": "dft", "known_error": "In our tests on ten faces, ionisation energies were on average 0.4 eV off in HSE06 and 0.8 in r²SCAN, and up to 1.1 and 1.7 too low (MgO), and seven faces' affinities 0.3 and 0.4 eV off on average, and up to 0.9 and 1.2; the surface energy is untested."}, "notes": ["The band edges are the crystal's own, and leave out the face's states in the gap.", "The cut isn't flat, but goes round some atoms.", "The cut breaks 11.4 Y–O (2.24 to 2.34 Å) and 2.9 W–O (1.85 Å) bonds per nm², for the two new faces together.", "The slab is bare and stoichiometric. A learned potential (PET-OMat) chose its cut and starting positions, from which r²SCAN relaxed it, with its middle held. A reconstruction may have been missed.", "The values leave out spin–orbit coupling.", "The remaining notes are on the crystal's structure and ground state.", "A real form can lie above another if it is made at high pressure or temperature. DFT can also misrank two forms, as r²SCAN puts rutile above anatase, and hcp Co above bcc.", "In a wide-gap oxide of Ti, V, Nb, Ta, Mo or W, the gap in r²SCAN is typically 0 to 15% below the measured edge of absorption, by our tests."], "caution": "Some of these results are doubtful; see the notes after them.", "structure": {"cell": {"a": 5.22, "b": 9.049, "c": 9.905}, "sites": [["Y", "4a", 0.0196, 0.103, 0.4656], ["Y", "4a", 0.0369, 0.2195, 0.8719], ["W", "4a", 0.0392, 0.495, 0.3471], ["O", "4a", 0.0827, 0.8439, 0.0307], ["O", "4a", 0.1749, 0.9528, 0.2965], ["O", "4a", 0.1831, 0.6374, 0.8194], ["O", "4a", 0.1932, 0.6392, 0.2365], ["O", "4a", 0.2307, 0.1129, 0.0679], ["O", "4a", 0.2525, 0.4102, 0.9936]], "relaxed_in": "r²SCAN", "starting_structure": "a measured one from the Crystallography Open Database", "slab": {"atoms": 108, "thickness_A": 20.0, "surface_cell": {"a": 5.22, "b": 13.42, "gamma": 90.0}}}, "values": {"surface_energy_J_per_m2": 1.33, "ionisation_energy_eV": 7.74, "electron_affinity_eV": 3.83, "ionisation_energy_hse06_eV": 8.54, "electron_affinity_hse06_eV": 3.53, "gap_at_face_eV": 3.35, "filled_surface_states_above_valence_top_eV": 0.56, "tensile_surface_stress_averaged_over_directions_N_per_m": -0.4, "outer_atoms_move_out_from_slab_middle_A": {"O": -0.43}}, "ground_state": {"method": "r²SCAN", "program": "dft", "energy_above_hull_meV_per_atom": 16, "magnetic_order": "none"}, "notes_on_the_results": {"notes": ["Relaxing moves O atoms by up to 1.8 Å, so the values are of a face that has rearranged, and may no longer end as it was cut.", "Another cut of this face gives 1.31 J/m².", "The remaining notes are on the crystal's structure and ground state.", "The crystal lies 16 meV per atom above another structure of this formula, one from the Materials Project in space group P2/c."]}, "run_times": {"this_property": ["The learned potential PET-OMat, first guess at the structure, which DFT may not use (36 atoms): 12 s on 4 vCPUs (AMD EPYC).", "The learned potential PET-OMat, screening and relaxations of candidate slabs, 5 runs: from 2.8 min (at most 128 atoms, 1 face) to 15 min (at most 128 atoms, 11 faces) on 16 vCPUs (AMD EPYC), summing to 29 min.", "r²SCAN relaxation in a fixed cell, 8 runs (8 k-points, cell with vacuum): from 42 s (72 atoms, 7 steps) to 1.7 min (108 atoms, 11 steps) on 16 vCPUs (AMD EPYC), summing to 8.9 min.", "r²SCAN single point, 12 runs (cell with vacuum): from 13 s (72 atoms, 3 k-points) to 59 s (108 atoms, 12 k-points) on 16 vCPUs (AMD EPYC), summing to 6.9 min.", "r²SCAN single point, 3 runs (36 atoms): from 29 s (36 k-points) to 41 s (32 k-points) on 4 vCPUs (AMD EPYC), summing to 1.9 min.", "r²SCAN single point with band energies, 4 runs (108 atoms, bands at 18 k-points, cell with vacuum): from 2.2 min (12 k-points) to 2.4 min (8 k-points) on 16 vCPUs (AMD EPYC), summing to 9.1 min.", "r²SCAN single point with band energies, 2 runs (36 atoms, bands at 1 k-point): 19 s (16 k-points) and 21 s (12 k-points) on 4 vCPUs (AMD EPYC).", "HSE06 single point with band energies (36 atoms, 12 k-points, bands at 3 k-points): 68 s on 16 vCPUs (AMD EPYC).", "HSE06 single point, 4 runs (72 atoms, cell with vacuum): from 86 s (3 k-points) to 2.3 min (6 k-points) on 16 vCPUs (AMD EPYC), summing to 7.5 min.", "Together these used 17 vCPU-hours.", "These runs were for 4 cuts of its faces together."]}}